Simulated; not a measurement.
{"step": "Ti(N(CH3)2)2Cl* → Ti(N(CH3)2)2* + Cl*", "face": "TiN(100)", "about": "Part of a network of reactions for the thermal atomic layer deposition of TiN on itself. The slab was cut from the crystal at rev-vdW-DF2's lattice (a = 4.230 Å), and is 6.4 Å thick, with its lowest 50% of atoms held and N and Ti outermost. In rev-vdW-DF2 it had the lowest surface energy of 6 endings with the film's own formula, of 6 low-index faces that aren't polar, each in its smallest cell. In rev-vdW-DF2's tests of this slab with Cl, CO and an adatom, a finer k-mesh than the energies' moved an energy of adsorption by up to 0.03 eV (1.4%), a wider cell (where the site was the same) by 0.010 eV (0.5%), and more held layers by 0.12 eV (6.2%), where the percentages are of those energies' mean size. Its low work function can bring the program's warning of density in the vacuum, but 7.5 Å more vacuum moved the energies of NH₃, NH₂ and Br by under 0.001 eV (0.1% of their binding). Vibrations are taken on a rigid slab, so by the reduced mass the stretch of a bond to one of its N, other than H's, can be a quarter or more too low.", "method": "Plane-wave PAW DFT in our DFT code. rev-vdW-DF2 made the structures and vibrations, from starts that learned potentials proposed, and r²SCAN+rVV10, optB88-vdW and RPBE are single points on those structures. optB88-vdW is close kin to rev-vdW-DF2, so their agreement shows little, and RPBE has no dispersion, so it binds large fragments too weakly. A star marks what is adsorbed. Each fragment is alone in its cell on a clean face, where a film that grows is crowded and rough. Energies are electronic, with no zero-point energy unless they say so. The slab is Ti48N48, with its lowest 48 atoms held, in a cell of 1.07 nm² by 25 Å, with a dipole correction. Its k-mesh is 2×2 shifted for structures and 3×3 for energies, which are extrapolated from a Gaussian smearing of 0.2 eV. Each energy had a search for lower electronic states. rev-vdW-DF2's also tested for a magnet, and the other methods have spin only where it found one. Wavenumbers are with the slab held still, so by the reduced mass the stretch of a bond to one of its atoms is too low, by up to about half where that atom is much the lighter. Reactants and products are each at their lowest found, and apart, from runs that aren't among those timed here. Atoms count as bonded within 1.22 times the sum of their covalent radii plus 0.1 Å, and hollows of different stacking aren't told apart.", "search": "The learned potential PET-MAD began 18 scans and 40 guesses with the bonds half made, and refined the lowest, which it also tried at 24 other places. Another learned potential climbed from 32 copies of the lowest tops. DFT tried 2 of the lowest paths, and a lower one may exist. Moves between sites and conformers are taken to be faster than the step. One calculator jumped between all these structures, which is the likely cause of any warning on its trajectory's energy.", "known_errors": ["Against 15 barriers of small molecules on Ru, Rh, Ir and NiAl, derived from measurements (three are those of functionals that match molecular beams, one of them RPBE), the mean absolute error was 0.41 eV (46% of the mean size) in rev-vdW-DF2, 0.50 (55%) in r²SCAN+rVV10, 0.35 (39%) in optB88-vdW and 0.16 (18%) in RPBE. On average rev-vdW-DF2 put the 7 from the gas 0.56 eV (77%) too low, the 5 splittings on the surface 0.29 eV (31%) too low and the 3 recombinations 0.28 eV (22%) too high. In rev-vdW-DF2, 29 differences between them of over 0.2 eV (0.87 on average) were 58% off, and 86% had the right sign. So rev-vdW-DF2 missed our pass mark (0.2 eV and 25%, with differences under 50% off and 85% right in sign). RPBE met it. Trends between faces are barely tested. No measured case had a halogen, a precursor or a large ligand, or was on Mo or a silicide.", "In all 26 whole reactions that were checked against tabulated enthalpies (of metal halides, carbonyls and RuO₄), all four methods put the way from the gaseous precursor to the film too far uphill, by a mean 1.6 to 1.9 eV a molecule (47% to 57% of the mean size). Their spread doesn't show this error, and how it's shared among the steps is unknown.", "A random 162 steps were searched again on PET-MAD alone, about three times as hard and from another seed. In rev-vdW-DF2 its top was over 0.1 eV lower (about 14% of a typical barrier) in 24, and that much higher in 11. Only 10 of the lower ones were converged saddles that lead to the products, and those were at most 0.5 eV lower.", "As a test of the program alone, VASP made r²SCAN+rVV10 single points on the same structures for 1099 steps of smaller fragments without spin. Its barriers differed from our DFT code's by a mean 0.004 eV (0.6% of their mean size), and by at most 0.03."], "outcome": "The top is a saddle that was converged on DFT's forces, with a negative curvature along its mode. DFT relaxations from its two sides gave the structures before and after it. Those could stop at 0.05 eV/Å, so either may be a shelf and no true minimum.", "top_above_the_reactants_eV": {"rev-vdW-DF2": 1.03, "r²SCAN+rVV10": 1.0, "optB88-vdW": 0.98, "RPBE": 0.9, "range": "0.13 eV, 13% of their mean size (0.05 eV without RPBE)"}, "reaction_energy_eV": {"rev-vdW-DF2": 0.78, "r²SCAN+rVV10": 0.67, "optB88-vdW": 0.72, "RPBE": 0.49, "range": "0.29 eV, 44% of their mean size (0.11 eV without RPBE)", "signs": "agree"}, "rates": {"about": "By transition-state theory, at kT/h over the highest in free energy of the top and the two sides, with no tunnelling, diffusion or count of equivalent paths. Where two fragments meet, a constant is per site, and is to be multiplied by both coverages. The adsorbate's atoms vibrate harmonically on a rigid slab, with imaginary modes and those under 50 cm⁻¹ raised to that, which understates the entropy of what is loosely bound.", "°C": [200, 300, 400], "forward": {"rev-vdW-DF2_zero_point_change_to_the_top_eV": -0.03, "rev-vdW-DF2_prefactor_over_the_top_at_300_°C_per_s": "7.4e+12", "log10_rate_constant_per_s": {"rev-vdW-DF2": [2.2, 4.1, 5.4], "r²SCAN+rVV10": [2.5, 4.3, 5.6], "optB88-vdW": [2.6, 4.5, 5.7], "RPBE": [3.5, 5.2, 6.4], "range": [1.3, 1.1, 1.0], "range_without_RPBE": [0.4, 0.4, 0.3]}}, "backward": {"rev-vdW-DF2_zero_point_change_to_the_top_eV": 0.0, "rev-vdW-DF2_prefactor_over_the_top_at_300_°C_per_s": "1.1e+12", "log10_rate_constant_per_s": {"rev-vdW-DF2": [9.4, 9.9, 10.2], "r²SCAN+rVV10": [8.5, 9.1, 9.6], "optB88-vdW": [9.3, 9.7, 10.1], "RPBE": [7.6, 8.4, 8.9], "range": [1.8, 1.5, 1.3], "range_without_RPBE": [0.9, 0.8, 0.6]}}}, "in_rev-vdW-DF2": {"apart": {"Ti(N(CH3)2)2Cl*": "Ti to 1 N and 4 Ti; N to 1 Ti (×2); Cl to 1 Ti", "Ti(N(CH3)2)2*": "Ti to 1 N and 4 Ti; N to 1 Ti (×2)", "Cl*": "Cl to 1 Ti"}, "along_the_path": {"before": {"eV_against_the_top_on_the_structures_mesh": -0.99, "parting_Ti1–Cl20_Å": 2.33, "bonded": "Ti to 1 N and 4 Ti; N to 1 Ti (×2); Cl to 1 Ti"}, "top": {"eV_against_the_top_on_the_structures_mesh": 0.0, "parting_Ti1–Cl20_Å": 3.46, "bonded": "Ti to 1 N and 4 Ti; N to 1 Ti (×2); Cl to 1 Ti"}, "after": {"eV_against_the_top_on_the_structures_mesh": -0.32, "parting_Ti1–Cl20_Å": 4.8, "bonded": "Ti to 1 N and 4 Ti; N to 1 Ti (×2); Cl to 1 Ti"}}, "at_the_top": {"bonds_to_the_slab_Å": {"Ti1–N(s)": [1.88], "Ti1–Ti(s)": [2.74, 2.89, 2.95, 3.22], "N6–Ti(s)": [2.31], "N15–Ti(s)": [2.31], "Cl20–Ti(s)": [2.7]}, "own_bonds_Å": {"Ti1–N6": 2.03, "C2–N6": 1.46, "Ti1–C7": 2.57, "N6–C7": 1.47, "Ti1–N15": 2.07, "C11–N15": 1.47, "N15–C16": 1.47}, "bader_charge_e": -0.52, "bader_charges_e": {"Ti1": 1.43, "C2": 0.33, "N6": -1.18, "C7": 0.27, "C11": 0.29, "N15": -1.18, "C16": 0.32, "Cl20": -0.73}, "work_function_eV": {"clean": 3.17, "with_it": 3.32}, "d_band_centre_of_the_bonded_atoms_when_clean_eV": 0.79, "largest_move_of_a_slab_atom_Å": 0.17, "wavenumbers_cm-1": "84i 71 84 88 98 120 125 157 172 180 183 193 229 238 242 256 269 288 302 363 374 398 493 515 872 901 1018 1035 1055 1062 1088 1106 1109 1128 1198 1199 1370 1373 1384 1395 1407 1414 1428 1429 1435 1445 1446 1472 2738 2812 2854 2858 2865 2895 2901 2903 2922 2980 3012 3020", "structure_Å": "Ti1 0.00 0.00 1.87; C2 0.86 2.92 2.95; H3 0.49 3.97 2.86; H4 0.95 2.70 4.03; H5 1.85 2.86 2.49; N6 -0.05 1.99 2.29; C7 -1.33 1.90 2.99; H8 -2.03 2.72 2.73; H9 -1.19 1.88 4.09; H10 -1.89 0.97 2.69; C11 0.10 -2.98 2.87; H12 0.66 -3.93 2.69; H13 0.00 -2.86 3.96; H14 -0.91 -3.06 2.45; N15 0.83 -1.85 2.27; C16 2.16 -1.80 2.89; H17 2.08 -1.75 3.99; H18 2.75 -2.72 2.66; H19 2.74 -0.94 2.53; Cl20 -2.97 -1.69 2.39; Ti(s) 2.46 0.57 -0.12; Ti(s) -1.91 -0.35 -0.06; Ti(s) 0.77 -2.03 -0.04; Ti(s) -0.13 2.26 -0.01; N(s) 0.29 0.11 0.02; Ti(s) -3.44 -2.77 -0.04"}}, "run_times": ["a search for a fragment's poses with the learned potential PET-MAD (116 atoms): 1,158 s on 16 vCPUs (Intel Xeon).", "a search for a step's saddles with the learned potential PET-MAD (116 atoms): 1,520 s on 16 vCPUs (AMD EPYC).", "rev-vdW-DF2 search for a saddle and its ends in our DFT code, with the learned potential PET-MAD choosing the steps (116 atoms): 1,583 s on 16 vCPUs (Intel Xeon).", "rev-vdW-DF2 relaxation of a slab in our DFT code (96 atoms): 72 s on 16 vCPUs (Intel Xeon).", "rev-vdW-DF2 single point on a slab in our DFT code, with a search for lower electronic states, 3 runs (96 to 116 atoms): 53 to 1,320 s each on 16 vCPUs (AMD EPYC, Intel Xeon).", "r²SCAN+rVV10 single point on a slab in our DFT code, with a search for lower electronic states, 2 runs (96 to 116 atoms): 141 to 339 s each on 16 vCPUs (AMD EPYC).", "optB88-vdW single point on a slab in our DFT code, with a search for lower electronic states, 2 runs (96 to 116 atoms): 53 to 106 s each on 16 vCPUs (AMD EPYC, Intel Xeon).", "RPBE single point on a slab in our DFT code, with a search for lower electronic states, 2 runs (96 to 116 atoms): 53 to 125 s each on 16 vCPUs (AMD EPYC, Intel Xeon).", "searches for saddles and their ends with a learned potential, and not DFT (116 atoms): 28 s on one shared H100.", "rev-vdW-DF2 force constants of an adsorbate by finite differences in our DFT code, 4 runs (116 atoms): 501 to 899 s each on 16 vCPUs (AMD EPYC, Intel Xeon)."]}